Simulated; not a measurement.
{"series": "The Σ13 (431)[-111] symmetric tilt boundary in rock salt crystals", "what_changes": "the crystal", "about": "These values are gathered from the members' own records, and the series may have further members that aren't given here. A pair of members is compared in the methods that have both. The methods disagree on it if two put it in opposite orders, each by more than any stated margin, and it's otherwise too close to tell if one is within that margin. Signs are counted likewise. A percentage is null where the mean size is within the margin. Agreement between methods doesn't show that they're right.", "quantities": [{"quantity": "the boundary's energy, in J/m²", "methods_and_checks": [{"for": ["MgO"], "about": "DFT at 0 K in the DFT code, on the lowest form that a search with potentials found, but for any that was set aside. r²SCAN relaxed it, and HSE06 and PBEsol are single points, scaled to their own bulk volumes. The boundary has the crystal's own composition. The parted faces keep the boundary's repeat, with no larger reconstruction, and may keep part of the boundary. A larger repeat or a further search may find a weaker cut. Too few measurements could be compared to pass or fail our energies of oxides' boundaries. The mean error of r²SCAN was 0.83 J/m² for 2 loosely measured polycrystals, MgO and Al₂O₃ (45% of their size). Two or three ordered boundaries stood for each."}, {"for": ["TiN"], "about": "DFT at 0 K in the DFT code, on the lowest form that a search with potentials found, but for any that was set aside. r²SCAN relaxed it, and PBEsol and RPBE are single points, scaled to their own bulk volumes. The boundary has the crystal's own composition. The parted faces keep the boundary's repeat, with no larger reconstruction, and may keep part of the boundary. A larger repeat or a further search may find a weaker cut. Our energies of conducting compounds' boundaries have no lab check, as we found no usable measurement."}], "members": [{"member": "MgO", "r²SCAN": 2.455, "HSE06": 2.416, "PBEsol": 2.295}, {"member": "TiN", "r²SCAN": 2.48, "PBEsol": 2.579, "RPBE": 2.092}], "agreement": {"margin": 0.02, "all methods": {"on_each_member's_sign": {"agree": 2, "disagree": 0}, "on_each_pair's_order": {"agree": 1, "disagree": 0}}, "PBEsol against r²SCAN": {"on_each_member's_sign": {"agree": 2, "disagree": 0}, "on_each_pair's_order": {"agree": 1, "disagree": 0}, "mean_difference": -0.0305, "mean_absolute_difference_as_percent_of_the_mean_size": 5.2, "mean_absolute_difference_in_changes_between_members_as_percent_of_their_mean_size": 1036.0}}}, {"quantity": "the work of separation, in J/m²", "methods_and_checks": [{"for": ["MgO"], "about": "DFT at 0 K in the DFT code, on the lowest form that a search with potentials found, but for any that was set aside. r²SCAN relaxed it, and HSE06 and PBEsol are single points, scaled to their own bulk volumes. The boundary has the crystal's own composition. The parted faces keep the boundary's repeat, with no larger reconstruction, and may keep part of the boundary. A larger repeat or a further search may find a weaker cut. Too few measurements could be compared to pass or fail our energies of oxides' boundaries. The mean error of r²SCAN was 0.83 J/m² for 2 loosely measured polycrystals, MgO and Al₂O₃ (45% of their size). Two or three ordered boundaries stood for each."}, {"for": ["TiN"], "about": "DFT at 0 K in the DFT code, on the lowest form that a search with potentials found, but for any that was set aside. r²SCAN relaxed it, and PBEsol and RPBE are single points, scaled to their own bulk volumes. The boundary has the crystal's own composition. The parted faces keep the boundary's repeat, with no larger reconstruction, and may keep part of the boundary. A larger repeat or a further search may find a weaker cut. Our energies of conducting compounds' boundaries have no lab check, as we found no usable measurement."}], "members": [{"member": "MgO", "r²SCAN": 1.85, "HSE06": 1.61, "PBEsol": 1.75}, {"member": "TiN", "r²SCAN": 2.51, "PBEsol": 2.62, "RPBE": 1.69}], "agreement": {"margin": 0.04, "all methods": {"on_each_member's_sign": {"agree": 2, "disagree": 0}, "on_each_pair's_order": {"agree": 1, "disagree": 0}}, "PBEsol against r²SCAN": {"on_each_member's_sign": {"agree": 2, "disagree": 0}, "on_each_pair's_order": {"agree": 1, "disagree": 0}, "mean_difference": 0.005, "mean_absolute_difference_as_percent_of_the_mean_size": 4.8, "mean_absolute_difference_in_changes_between_members_as_percent_of_their_mean_size": 31.8}}}, {"quantity": "the excess volume, in Å³/Å²", "methods_and_checks": [{"for": ["MgO"], "about": "DFT at 0 K in the DFT code, on the lowest form that a search with potentials found, but for any that was set aside. r²SCAN relaxed it, and HSE06 and PBEsol are single points, scaled to their own bulk volumes. The boundary has the crystal's own composition. The parted faces keep the boundary's repeat, with no larger reconstruction, and may keep part of the boundary. A larger repeat or a further search may find a weaker cut. Too few measurements could be compared to pass or fail our energies of oxides' boundaries. The mean error of r²SCAN was 0.83 J/m² for 2 loosely measured polycrystals, MgO and Al₂O₃ (45% of their size). Two or three ordered boundaries stood for each."}, {"for": ["TiN"], "about": "DFT at 0 K in the DFT code, on the lowest form that a search with potentials found, but for any that was set aside. r²SCAN relaxed it, and PBEsol and RPBE are single points, scaled to their own bulk volumes. The boundary has the crystal's own composition. The parted faces keep the boundary's repeat, with no larger reconstruction, and may keep part of the boundary. A larger repeat or a further search may find a weaker cut. Our energies of conducting compounds' boundaries have no lab check, as we found no usable measurement."}], "members": [{"member": "MgO", "r²SCAN": 0.4}, {"member": "TiN", "r²SCAN": 0.54}]}]}